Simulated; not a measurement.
{"formula": "Ba2YF7", "space_group": "P2_1/c", "property": "electric field gradients and quadrupole couplings", "method": {"name": "r²SCAN", "program": "dft", "known_error": "In our tests on 74 crystals, 83 quadrupole couplings of various elements lay typically 10% from the measured ones, and within 25% four times in five, though small ones can be far off."}, "notes": ["The gradients are for atoms at rest. Vzz is the tensor's principal value of largest size. A coupling is the size of eQVzz/h, for the isotope's tabulated quadrupole moment Q (Stone, IAEA, INDC(NDS)-0833, 2021). A site's number counts its element's sites in the structure's order.", "The remaining notes are on the crystal's structure and ground state.", "The gap of a halide in r²SCAN is typically 25 to 35% too narrow, by our tests."], "caution": "Some of these results are doubtful; see the notes after them.", "values": {"sites": {"Ba1": {"Vzz_1e21_V_per_m2": 6.76, "asymmetry": 0.81, "Vzz_axis": "at 65° to its shortest bond (to F)", "isotope": "137Ba", "quadrupole_coupling_size_MHz": 38.6, "highest_NQR_line_MHz": 21.3}, "Ba2": {"Vzz_1e21_V_per_m2": -6.65, "asymmetry": 0.55, "Vzz_axis": "at 34° to its shortest bond (to F)", "isotope": "137Ba", "quadrupole_coupling_size_MHz": 37.9, "highest_NQR_line_MHz": 19.9}, "Y": {"Vzz_1e21_V_per_m2": 5.61, "asymmetry": 0.92}, "F1": {"Vzz_1e21_V_per_m2": 1.82, "asymmetry": 0.76}, "F2": {"Vzz_1e21_V_per_m2": 1.89, "asymmetry": 0.82}, "F3": {"Vzz_1e21_V_per_m2": -1.96, "asymmetry": 0.62}, "F4": {"Vzz_1e21_V_per_m2": -2.25, "asymmetry": 0.56}, "F5": {"Vzz_1e21_V_per_m2": -2.76, "asymmetry": 0.87}, "F6": {"Vzz_1e21_V_per_m2": -1.79, "asymmetry": 0.61}, "F7": {"Vzz_1e21_V_per_m2": -1.6, "asymmetry": 0.92}}}, "structure": {"cell": {"a": 5.78, "b": 13.051, "c": 8.791, "beta": 90.62}, "sites": [["Ba", "4e", 0.24, 0.0632, 0.3263], ["Ba", "4e", 0.2385, 0.7215, 0.4419], ["Y", "4e", 0.2777, 0.124, 0.7905], ["F", "4e", 0.0185, 0.1041, 0.5965], ["F", "4e", 0.0179, 0.2475, 0.3099], ["F", "4e", 0.2057, 0.5414, 0.2869], ["F", "4e", 0.2131, 0.1415, 0.0358], ["F", "4e", 0.3755, 0.5737, 0.6271], ["F", "4e", 0.491, 0.1049, 0.5807], ["F", "4e", 0.4916, 0.2334, 0.3032]], "relaxed_in": "r²SCAN", "starting_structure": "a calculated one from the Materials Project"}, "ground_state": {"method": "r²SCAN", "program": "dft", "energy_above_hull_meV_per_atom": 18, "magnetic_order": "none"}, "notes_on_the_results": {"notes": ["Where the asymmetry is near 1, Vzz's sign and axis say little.", "The remaining notes are on the crystal's structure and ground state.", "Learned potentials relaxed some other structures of this formula and put them higher, and DFT didn't calculate them, so one may still be lower."]}, "run_times": {"this_property": ["r²SCAN single point with electric field gradients (40 atoms, 60 k-points): 19 s on 16 vCPUs (AMD EPYC)."]}}